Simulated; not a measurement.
{"formula": "MgHg2Cd2Se5", "space_group": "I-4m2", "property": "point defect", "of": {"defect": "Se vacancy", "site": ["Se", "2c", 0, 0.5, 0.25]}, "method": {"name": "r²SCAN+rVV10 supercell at one k-point, searched from several starting structures in PBEsol, corrected for its size, and set against HSE06's band edges", "program": "VASP 6.6.1, with our DFT code for the band edges and the permittivity, and pydefect 0.10.1 for the correction", "known_error": "Seven anion vacancies' levels were 0.6 eV from measured ones on average; formation energies were 0.5 eV off for Schottky and Frenkel pairs, nearly all in halides, and a like calculation of neutral oxygen vacancies was 0.8 eV off."}, "notes": ["Only the nearest neighbours are listed, so longer bonds may be left out.", "The remaining notes are on the crystal's structure and ground state.", "Without spin–orbit coupling, a narrow gap in r²SCAN+rVV10 of a compound of Sb, Te, Hg or Tl can be too wide as well as too narrow."], "structure": {"cell": {"a": 4.307, "c": 30.334}, "sites": [["Mg", "2a", 0, 0, 0], ["Hg", "4e", 0, 0, 0.1987], ["Cd", "4e", 0, 0, 0.403], ["Se", "2c", 0, 0.5, 0.25], ["Se", "4f", 0, 0.5, 0.0463], ["Se", "4f", 0, 0.5, 0.6473]], "relaxed_in": "r²SCAN+rVV10", "starting_structure": "a calculated one, made by putting other elements into a structure from the Materials Project or the Crystallography Open Database and relaxing it with the learned potential PET-OMat"}, "values": {"host_band_gap_eV": 0.97, "stable_charges": [2, 0], "transition_levels": [{"charges": "+2/0", "above_valence_band_eV": 0.56, "below_conduction_band_eV": 0.41}], "formation_energy_with_fermi_level_at_valence_band_top_eV": {"+2": -0.22, "0": 0.91, "-1": 2.42, "-2": 3.57}, "formation_energy_with_fermi_level_in_mid_gap_eV": 0.76, "growth_for_these_energies": {"favours_the_defect": "most", "chemical_potentials_from_elements_at_0_K_eV": {"Se": -0.51}, "in_equilibrium_with": ["the phases into which the crystal would decompose, in its place", "elemental Hg", "solid CdSe from the Materials Project", "solid MgSe from the Materials Project"]}, "opposite_growth": {"chemical_potentials_from_elements_at_0_K_eV": {"Se": -0.07}, "in_equilibrium_with": ["the phases into which the crystal would decompose, in its place", "solid CdSe from the Materials Project", "solid HgSe from the Materials Project", "solid MgSe₂ from the Materials Project"], "adds_to_formation_energy_eV": 0.44}}, "ground_state": {"method": "r²SCAN+rVV10", "program": "our DFT code", "energy_above_hull_meV_per_atom": 19, "magnetic_order": "none"}, "notes_on_the_results": {"notes": ["Charges from +2 to −2 were calculated, in a supercell of 50 atoms whose images lie 9.6 Å apart. There, at one mean-value k-point, away from Γ, VASP relaxed 17 defect structures with PBEsol, and then, with r²SCAN+rVV10, the best at each charge that the defect held. A relaxation stops, often at its first step in the second functional, once it is predicted to gain under 4 meV more in the first or 8 meV in the second, and that gain is counted. One that runs out of steps may have up to 50 meV left. The size correction (after Kumagai and Oba) uses a static permittivity taken as 11.1 to 14.0 by axis. In our DFT code's perturbation theory with r²SCAN a polar vibration is too near zero in frequency to fix the permittivity, and that vibration is taken as real and very soft. That functional gives this crystal a direct gap of only 0.54 eV, so the permittivity is a rough one, from a coarse k-mesh that avoids the points of high symmetry. Of three sites it is on the one that is lowest at a charge of +2, by 0.43 and 1.20 eV in PBEsol. Its other charges were started only there, and on another site its levels may differ.", "Aligned by the mean electrostatic potential, HSE06's valence-band top lies 0.26 eV below r²SCAN+rVV10's, and its conduction-band bottom 0.22 eV above r²SCAN+rVV10's, whose gap is 0.49 eV with the supercell's settings. These values leave out spin–orbit coupling, which narrows the ground state's gap by 0.09 eV. Unless it is said below, a deep level stays put while those edges move, so its depth changes by that edge's shift.", "The level (+2/0) takes more than one electron at once (negative U), and there the charge +1 lies 0.38 eV higher by a hydrogen-like estimate.", "At a charge of +2, its 4 nearest Hg (at first 2.66 Å away) move about 0.65 Å outwards. At a charge of 0, one Hg atom nearby moves 1.0 Å towards the site, and then has 1 Hg at 2.68 Å and 3 Se at 2.75 to 2.96 Å, while 3 other Hg atoms move 0.5 to 1.0 Å.", "At a charge of −2 it or the atoms near it can rearrange, but the best such structure that was found misses being stable by 0.71 eV where it comes nearest: one Hg atom nearby moves 1.4 Å towards the site, and then has 2 Hg at 2.76 to 3.17 Å and 2 Se at 2.90 to 2.95 Å, while one other Hg atom moves 1.2 Å towards the site.", "These energies put the crystal 19 meV per atom above its competing phases of other formulas, which is within the functional's error, so it is taken as level with them, which narrows the chemical potentials' range or fixes them.", "With the Fermi level less than 0.11 eV above the valence-band top its energy is below zero, so it would form until it had pushed the Fermi level back."]}, "run_times": {"this_property": ["Our DFT code, r²SCAN single point, 2 runs (10 atoms): 12 s (49 k-points) and 21 s (144 k-points) on 4 vCPUs (AMD EPYC).", "Our DFT code, r²SCAN single point with band energies, 3 runs (10 atoms, 81 k-points): from 16 s (bands at 4 k-points) to 35 s (bands at 62 k-points) on 4 vCPUs (AMD EPYC), summing to 68 s.", "Our DFT code, HSE06 single point with band energies (10 atoms, 49 k-points, bands at 1 k-point): 86 s on 16 vCPUs (AMD EPYC).", "Our DFT code, r²SCAN DFPT permittivity and Born charges with their ground state (10 atoms, 25 k-points): 7.5 min on 4 vCPUs (AMD EPYC).", "Our DFT code, r²SCAN DFPT Γ-point phonons with their ground state (10 atoms, 25 k-points): 38 min on 4 vCPUs (AMD EPYC).", "pydefect, finite-size charge corrections, 17 runs: 2 to 3 s each on 4 vCPUs, summing to 42 s.", "Its runs, timed or not, include those on the perfect crystal, and any on an element, but not those behind its hull of competing phases."]}}